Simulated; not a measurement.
{"formula": "BaTi2O5", "space_group": "C2/m", "property": "Raman spectrum", "method": {"name": "harmonic modes at Γ, from force constants, Born charges and Raman tensors by perturbation theory in r²SCAN, with Placzek's formula for a powder's areas at 532 nm and 300 K, off resonance", "program": "The DFT code, with our own scripts for the modes, their symmetries and their areas", "known_error": "In our tests on 40 insulators, half of 110 measured Raman lines were met within 1.4%, and nine in ten within 7%; none of those crystals had an imaginary mode at Γ."}, "notes": ["Strongest means of largest area. Widths aren't calculated, and a narrow line may stand taller.", "A mode whose frequency is imaginary or zero has no Raman strength.", "Only a few kinds of bond are examined in naming a mode's motion, so it may also stretch others.", "A negative frequency is an imaginary one.", "The remaining notes are on the crystal's structure and ground state.", "A measured crystal that otherwise matches it is reported with a distortion to a lower symmetry, which the calculated one lacks.", "A real form can lie above another if it is made at high pressure or temperature. DFT can also misrank two forms, as r²SCAN puts rutile above anatase, and hcp Co above bcc.", "The gap in r²SCAN is typically 20 to 30% too narrow, by our tests."], "caution": "Some of these results are doubtful; see the notes after them.", "values": {"lines_allowed_by_symmetry": 33, "strongest_line_cm-1": null, "strongest_line_percent_of_area": null, "strongest_line_efficiency_1e-9_per_cm_per_sr": null, "total_efficiency_1e-9_per_cm_per_sr": null, "lines": [{"frequency_cm-1": -220, "symmetry": "Bg", "area_percent_of_strongest": null, "kinetic_energy_and_motion": "Ti 77%, O 23%; stretches Ti–O"}, {"frequency_cm-1": 89, "symmetry": "Ag", "area_percent_of_strongest": null, "kinetic_energy_and_motion": "Ba 95%"}, {"frequency_cm-1": 95, "symmetry": "Bg", "area_percent_of_strongest": null, "kinetic_energy_and_motion": "Ba 95%"}, {"frequency_cm-1": 100, "symmetry": "Ag", "area_percent_of_strongest": null, "kinetic_energy_and_motion": "Ba 86%"}, {"frequency_cm-1": 130, "symmetry": "Ag", "area_percent_of_strongest": null, "kinetic_energy_and_motion": "Ti 57%, O 40%"}, {"frequency_cm-1": 152, "symmetry": "Bg", "area_percent_of_strongest": null, "kinetic_energy_and_motion": "Ti 75%, O 24%"}, {"frequency_cm-1": 177, "symmetry": "Ag", "area_percent_of_strongest": null, "kinetic_energy_and_motion": "Ti 55%, O 41%"}, {"frequency_cm-1": 204, "symmetry": "Ag", "area_percent_of_strongest": null, "kinetic_energy_and_motion": "Ti 57%, O 40%"}, {"frequency_cm-1": 210, "symmetry": "Bg", "area_percent_of_strongest": null, "kinetic_energy_and_motion": "Ti 80%, O 18%"}, {"frequency_cm-1": 221, "symmetry": "Ag", "area_percent_of_strongest": null, "kinetic_energy_and_motion": "O 78%, Ti 20%"}, {"frequency_cm-1": 221, "symmetry": "Bg", "area_percent_of_strongest": null, "kinetic_energy_and_motion": "O 62%, Ti 37%"}, {"frequency_cm-1": 233, "symmetry": "Ag", "area_percent_of_strongest": null, "kinetic_energy_and_motion": "O 56%, Ti 42%"}, {"frequency_cm-1": 278, "symmetry": "Bg", "area_percent_of_strongest": null, "kinetic_energy_and_motion": "O 95%"}, {"frequency_cm-1": 278, "symmetry": "Ag", "area_percent_of_strongest": null, "kinetic_energy_and_motion": "O 70%, Ti 29%"}, {"frequency_cm-1": 296, "symmetry": "Ag", "area_percent_of_strongest": null, "kinetic_energy_and_motion": "O 75%, Ti 25%"}, {"frequency_cm-1": 308, "symmetry": "Ag", "area_percent_of_strongest": null, "kinetic_energy_and_motion": "O 76%, Ti 23%"}, {"frequency_cm-1": 311, "symmetry": "Bg", "area_percent_of_strongest": null, "kinetic_energy_and_motion": "O 92%"}, {"frequency_cm-1": 326, "symmetry": "Bg", "area_percent_of_strongest": null, "kinetic_energy_and_motion": "O 92%"}, {"frequency_cm-1": 343, "symmetry": "Ag", "area_percent_of_strongest": null, "kinetic_energy_and_motion": "O 80%, Ti 20%"}, {"frequency_cm-1": 351, "symmetry": "Ag", "area_percent_of_strongest": null, "kinetic_energy_and_motion": "O 67%, Ti 33%"}, {"frequency_cm-1": 372, "symmetry": "Ag", "area_percent_of_strongest": null, "kinetic_energy_and_motion": "O 78%, Ti 22%"}, {"frequency_cm-1": 409, "symmetry": "Ag", "area_percent_of_strongest": null, "kinetic_energy_and_motion": "O 52%, Ti 47%"}, {"frequency_cm-1": 415, "symmetry": "Bg", "area_percent_of_strongest": null, "kinetic_energy_and_motion": "O 94%; stretches Ti–O"}, {"frequency_cm-1": 428, "symmetry": "Ag", "area_percent_of_strongest": null, "kinetic_energy_and_motion": "O 87%"}, {"frequency_cm-1": 440, "symmetry": "Bg", "area_percent_of_strongest": null, "kinetic_energy_and_motion": "O 97%; stretches Ti–O"}, {"frequency_cm-1": 479, "symmetry": "Ag", "area_percent_of_strongest": null, "kinetic_energy_and_motion": "O 94%"}, {"frequency_cm-1": 484, "symmetry": "Ag", "area_percent_of_strongest": null, "kinetic_energy_and_motion": "O 62%, Ti 38%"}, {"frequency_cm-1": 525, "symmetry": "Ag", "area_percent_of_strongest": null, "kinetic_energy_and_motion": "O 72%, Ti 28%"}, {"frequency_cm-1": 593, "symmetry": "Bg", "area_percent_of_strongest": null, "kinetic_energy_and_motion": "O 100%; stretches Ti–O"}, {"frequency_cm-1": 655, "symmetry": "Ag", "area_percent_of_strongest": null, "kinetic_energy_and_motion": "O 78%, Ti 21%; stretches Ti–O"}, {"frequency_cm-1": 700, "symmetry": "Ag", "area_percent_of_strongest": null, "kinetic_energy_and_motion": "O 92%; stretches Ti–O"}, {"frequency_cm-1": 785, "symmetry": "Ag", "area_percent_of_strongest": null, "kinetic_energy_and_motion": "O 80%, Ti 19%; stretches Ti–O"}, {"frequency_cm-1": 888, "symmetry": "Ag", "area_percent_of_strongest": null, "kinetic_energy_and_motion": "O 77%, Ti 23%; stretches Ti–O"}], "optical_modes_by_where_symmetry_allows_them": {"Raman": "22Ag + 11Bg", "infrared": "12Au + 24Bu"}, "mean_electronic_permittivity": 5.08}, "structure": {"cell": {"a": 16.938, "b": 3.885, "c": 9.525, "beta": 103.04}, "sites": [["Ba", "2a", 0, 0, 0], ["Ba", "4i", 0.1311, 0, 0.4843], ["Ti", "4i", 0.2945, 0, 0.1267], ["Ti", "4i", 0.3331, 0, 0.8031], ["Ti", "4i", 0.4617, 0, 0.2907], ["O", "2d", 0, 0.5, 0.5], ["O", "4i", 0.0344, 0, 0.7085], ["O", "4i", 0.1756, 0, 0.1619], ["O", "4i", 0.2353, 0, 0.8996], ["O", "4i", 0.2887, 0, 0.6221], ["O", "4i", 0.3479, 0, 0.3133], ["O", "4i", 0.3923, 0, 0.0747], ["O", "4i", 0.4417, 0, 0.7882]], "relaxed_in": "r²SCAN", "starting_structure": "a calculated one from the Materials Project"}, "ground_state": {"method": "r²SCAN", "program": "dft", "energy_above_hull_meV_per_atom": 8, "magnetic_order": "none"}, "notes_on_the_results": {"notes": ["By the unsettled areas, the line of largest area above 50 cm⁻¹, at 278 cm⁻¹ and of symmetry Ag, has an efficiency of 261 × 10⁻⁹ per cm and steradian, and 10% of the area of all the lines above 50 cm⁻¹. Together, they have 2515 × 10⁻⁹ per cm and steradian.", "The line at 210 cm⁻¹ is 94% as strong as the strongest, so a small error could make them change places.", "A spectrum might not resolve the strongest and the line at 278.0 cm⁻¹. As one line, they would have an efficiency of 421 × 10⁻⁹ per cm and steradian, but only vibrations that symmetry makes equal count as one line here.", "No strongest line or area counts as a value, since the structure is unstable as calculated.", "In the vibration at 278 cm⁻¹, with the largest move of an atom taken as 0.1 Å, the first-order changes of length include −0.04 to +0.04 Å for Ti–O (1.72 to 2.01 Å long, and changing most at 1.95) and −0.09 to +0.05 Å for Ba–O (2.70 to 3.03 Å long, and changing most at 2.98).", "For the three strongest lines by the unsettled areas, the sites with at least 15% of the kinetic energy are: O2 (40%), Ti1 (20%) and O5 (16%) in the Ag line at 278 cm⁻¹; Ti1 (42%) and Ti2 (37%) in the Bg line at 210 cm⁻¹; O5 (61%) and Ti2 (19%) in the Ag line at 888 cm⁻¹. An element's sites are numbered in the structure's order.", "With a least direct gap of only 2.84 eV in r²SCAN, the Raman strengths are rough, and in our test a gap of 1.2 eV gave ZnO the wrong strongest line. They grow fast as a gap narrows, so any error in the gap shows in them, and a laser of 2.33 eV that is near the real gap, or above it, gives other strengths, by resonance.", "An imaginary frequency means that in r²SCAN the crystal would distort along that vibration. Moving the atoms along the vibration at 239i cm⁻¹ would lower the space group to C2.", "An imaginary mode, Au at 239i cm⁻¹, isn't Raman-active, and so isn't among the lines.", "Its harmonic spectrum, by frozen waves, has a mode of 239i cm⁻¹ at Γ, so the crystal may distort at 0 K, and all of this is for the undistorted structure.", "The remaining notes are on the crystal's structure and ground state.", "Another structure of this formula, one from the Materials Project in space group Pnma, lies 6 meV per atom below the crystal."]}, "run_times": {"this_property": ["r²SCAN DFPT Γ-point phonons, permittivity and Born charges with their ground state (24 atoms, 60 k-points, further k-points of its own for the field's response): 90 s on 16 vCPUs (AMD EPYC).", "r²SCAN DFPT Raman tensors and χ⁽²⁾ with their ground state (24 atoms, 36 k-points, 108-point k-mesh for the density and further k-points of its own for the field's response): 4.9 min on 16 vCPUs (AMD EPYC).", "Together these used 1.7 vCPU-hours."]}}